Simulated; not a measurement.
{"formula": "LiGdF4", "space_group": "I4_1/a", "property": "the elastic constants, and the bulk, shear and Young's moduli", "method": {"name": "small strains, starting from the crystal as relaxed in r²SCAN+rVV10", "program": "our DFT code", "run_in": "r²SCAN+rVV10", "as_run": ["Our DFT code strained the relaxed crystal, in r²SCAN+rVV10."], "in_general": "The cell is strained slightly along each independent direction, its atoms are relaxed, and the elastic constants are read from the stresses, in the ground state's own method and magnetic order. The moduli are Hill's means for a dense polycrystal at 0 K. They say how a perfect crystal gives at first, and nothing of when it yields or breaks. Our DFT code, VASP or ABINIT gives the forces and stresses, and our own scripts fit the constants to them. Outside our DFT code they also relax the atoms, and they correct VASP's stress for its cutoff."}, "notes": ["Our DFT code strained the relaxed crystal, in r²SCAN+rVV10."], "structure": {"origin_choice": 2, "cell": {"a": 5.178, "c": 10.931}, "sites": [["Li", "4a", 0, 0.25, 0.125], ["Gd", "4b", 0, 0.25, 0.625], ["F", "16f", 0.1598, 0.027, 0.7943]], "relaxed_in": "r²SCAN+rVV10", "starting_structure": "a calculated one, made by putting other elements into a structure from the Materials Project or the Crystallography Open Database and relaxing it with the learned potential PET-OMat"}, "values": {"bulk_modulus_in_GPa": 87, "shear_modulus_in_GPa": 31, "Young's_modulus_in_GPa": 83}, "notes_on_the_results": {"notes": ["Elastic constants in GPa (atoms relaxed under strains of about 1%, x along a and y in the plane of a and b): C₁₁ = 120, C₁₂ = 60.1, C₁₃ = 67.9, C₃₃ = 167, C₄₄ = 38.5, C₆₆ = 23.8, C₁₆ = 13.3.", "A polycrystal, by Hill's mean: bulk modulus 87.2 GPa, shear modulus 31.1 GPa, Young's modulus 83.4 GPa, Poisson's ratio 0.34."]}, "run_times": {"this_calculation": ["Our DFT code, r²SCAN+rVV10 relaxation in a fixed cell for the elastic constants, 5 runs (12 atoms, 128 k-points, spin-polarised): from 6 s (1 step) to 37 s (5 steps) on 16 vCPUs, summing to 1.8 min."]}}